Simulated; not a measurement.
{"subject": "Diffusion of Mo along the Σ5 (310)[001] symmetric tilt boundary of Ir (fcc)", "series": ["Solutes and the host's own atoms diffusing along the Σ5 (310)[001] symmetric tilt boundary of Ir (fcc), in which the moving element changes", "Diffusion of Mo along grain boundaries of Ir (fcc), in which the boundary changes", "Diffusion of Mo along the Σ5 (310)[001] symmetric tilt boundary of metals, in which the host changes"], "method": "Plane-wave PAW r²SCAN, at a cutoff of 570 eV, with no spin–orbit coupling, zero-point energy, tunnelling or entropy. The periodic cell has 176 sites and one defect, 9.8 Å from its images. Its size is fixed, as are the atoms at its second boundary, 13.8 Å away. The perfect crystal's cell has 108 sites, and meshes that are about as dense. A learned potential proposed the defect's forms and the hops between them, some of several atoms at once, within about 4.5 Å of the boundary. An optimiser of ours then relaxed on r²SCAN's forces the forms that might be lowest, and the forms and saddles of the lowest routes, aiming at 0.03 eV/Å, on 4 k-points and with a Gaussian smearing of 0.25 eV. Those runs had no spin. It passed by those of the host's hops that the potential, corrected by the case's DFT results, put about 0.3 eV or more under their route's top. Hops in which atoms pass from site to site in a ring round the cell were left out. Each relaxed hop was traced from end to end, in steps that move no atom by more than about 1 Å, so a short one may have no points but its ends and its top. No frequencies were calculated. Each energy is a single point on 23 k-points, with a search for lower electronic states, extrapolated from a smearing of 0.15 eV. There the program solves a few k-points and interpolates to the rest, and the search's trials take a coarser mesh. The other methods are such single points on r²SCAN's deciding structures, on 23 k-points, scaled to their own volume of Ir: PBEsol (330 eV, lengths × 0.9959) and RPBE (330 eV, lengths × 1.011). Lengths, charges and moments are r²SCAN's. A route is a chain of hops that carries Mo on without end, at least partly along the named direction, and its migration barrier is its highest point over that defect's lowest form. A guest and its vacancy or extra atom travel together, within about half the cell's width, so routes on which they part are left out. Each activation energy counts from the lowest state in its own cell, so where the boundary binds the mover it can have a higher one than the crystal and still carry more. An activation energy adds the cost of forming that defect from the lowest state of Mo in the same cell, with the host's atoms taken from or given to the perfect crystal.", "known_errors": "In random cases without a gap, a second search, twice as hard and on another potential, changed the easiest direction's value by 0.03 eV on average (2% of the mean value), and by over 0.1 eV in 4 of 32, and the other direction's by 0.02 eV on average (1% of the mean value), and by over 0.1 eV in 3 of 32. In tests, mostly of metals' grain boundaries, a new search in a cell of about twice the area changed the easiest direction's value by 0.15 eV on average (8% of the mean value), and by over 0.1 eV in 7 of 12, and the other direction's by 0.13 eV on average (6% of the mean value), and by over 0.1 eV in 3 of 11. One ordered boundary or interface at 0 K isn't a real one, which is more disordered and has many routes.", "lab_check": "This sort missed its lab check, of activation energies in metals. Differences between guests in one metal were off by 0.41 eV, or 148% of their measured size. Differences between metals' self-diffusion were off by 0.50 eV, or 54% of their measured size. Most guests' measurements are of the triple product, which includes segregation, and were compared with the route's top over the guest in the perfect crystal. The median of three of our higher-energy boundaries stood for a polycrystal. Each was taken in its easiest direction, though a real polycrystal needs the harder ones too.", "clean_boundary": {"method": "r²SCAN", "crystal": "fcc", "sigma": 5, "disorientation_deg": 36.87, "energy_J_m2": 1.66, "excess_volume_A": 0.41, "work_of_separation_J_m2": 5.01, "roomiest_hole_radius_A": 2.13, "roomiest_hole_radius_in_the_bulk_A": 1.92, "repeat_in_coincidence_cells": 1, "found_by": "A search of 1,660 trials on interatomic potentials, ranked by the learned PET-MAD, varied the grains' slide, the boundary's number of atoms and its repeat, at the crystal's composition. r²SCAN relaxed the lowest candidates, and this is the lowest of those that ended soundly, or the simplest that ties with it."}, "in_the_perfect_crystal": [{"defect": "Mo on a site", "searched": {"PET-MAD": {"starts": 5, "forms": 1}, "r²SCAN": {"forms": 1}}, "forms": [{"form": "A", "Mo": {"neighbours_A": {"Ir": [2.7, 2.7, 2.7, 2.7, 2.7, 2.7, 2.7, 2.7, 2.7, 2.7, 2.7, 2.71]}, "next_atom_beyond_those_A": 3.84, "Voronoi_volume_A3": 14.0, "from_the_nearest_Ir_site_A": 0.0, "Bader_charge_e": 1.23}, "over_the_lowest_form_eV": {"r²SCAN": 0.0}}], "lowest_form_over_the_lowest_state_of_Mo_here_eV": {"r²SCAN": 0.0, "PBEsol": 0.0, "RPBE": 0.0}}, {"defect": "Mo in place of Ir, with one Ir vacancy", "searched": {"PET-MAD": {"starts": 20, "forms": 6, "paths": 12}, "r²SCAN": {"forms": 4, "paths": 2}}, "forms": [{"form": "A", "Mo": {"neighbours_A": {"Ir": [2.68, 2.68, 2.68, 2.68, 2.71, 2.71, 2.71, 2.72, 2.72, 2.72, 2.72, 2.76]}, "next_atom_beyond_those_A": 3.82, "Voronoi_volume_A3": 14.0, "from_the_nearest_Ir_site_A": 0.04, "Bader_charge_e": 1.24}, "emptiest_Ir_site_before_it_was_emptied": {"neighbours_A": {"Ir": [2.72, 2.72, 2.72, 2.72, 2.72, 2.72, 2.72, 2.72, 2.72, 2.72, 2.72, 2.72]}, "next_atom_beyond_those_A": 3.84, "Voronoi_volume_A3": 14.2}, "nearest_atom_to_that_site_now_A": 2.68, "Mo_to_that_A": 5.39, "over_the_lowest_form_eV": {"r²SCAN": 0.0}}, {"form": "B", "Mo": {"neighbours_A": {"Ir": [2.7, 2.7, 2.7, 2.7, 2.7, 2.7, 2.7, 2.71, 2.71, 2.71, 2.71, 2.71]}, "next_atom_beyond_those_A": 3.84, "Voronoi_volume_A3": 14.0, "from_the_nearest_Ir_site_A": 0.0, "Bader_charge_e": 1.23}, "emptiest_Ir_site_before_it_was_emptied": {"neighbours_A": {"Ir": [2.72, 2.72, 2.72, 2.72, 2.72, 2.72, 2.72, 2.72, 2.72, 2.72, 2.72, 2.72]}, "next_atom_beyond_those_A": 3.84, "Voronoi_volume_A3": 14.2}, "nearest_atom_to_that_site_now_A": 2.66, "Mo_to_that_A": 7.19, "over_the_lowest_form_eV": {"r²SCAN": 0.05}}, {"form": "C", "Mo": {"neighbours_A": {"Ir": [2.66, 2.66, 2.66, 2.66, 2.69, 2.69, 2.71, 2.73, 2.73, 2.73, 2.73]}, "next_atom_beyond_those_A": 3.77, "Voronoi_volume_A3": 15.0, "from_the_nearest_Ir_site_A": 0.05, "Bader_charge_e": 1.23}, "emptiest_Ir_site_before_it_was_emptied": {"neighbours_A": {"Ir": [2.72, 2.72, 2.72, 2.72, 2.72, 2.72, 2.72, 2.72, 2.72, 2.72, 2.72, 2.72]}, "next_atom_beyond_those_A": 3.84, "Voronoi_volume_A3": 14.2}, "nearest_atom_to_that_site_now_A": 2.67, "Mo_to_that_A": 2.67, "over_the_lowest_form_eV": {"r²SCAN": 0.25}}], "lowest_form_over_the_lowest_state_of_Mo_here_eV": {"r²SCAN": 1.59, "PBEsol": 1.84, "RPBE": 1.51}, "main_hops": [{"hop": 1, "between_forms": ["C", "C"], "atoms_that_move_A": [["Mo", 2.61]], "Mo_at_the_top": {"neighbours_A": {"Ir": [2.46, 2.46, 2.46, 2.46, 2.94, 2.95, 2.95, 2.95]}, "next_atom_beyond_those_A": 3.58, "Voronoi_volume_A3": 17.7, "Bader_charge_e": 1.22, "moment_muB": 0.59}, "top_over_its_two_ends_eV": {"r²SCAN": [2.79, 2.79]}, "top_over_the_lowest_form_eV": {"r²SCAN": 3.04}}], "lowest_route_in_any_direction": {"hops_in_a_repeat": 5, "repeat_A": 2.72, "highest_hop": 1, "migration_barrier_eV": {"r²SCAN": 3.04, "PBEsol": 3.13, "RPBE": 2.86}}}, {"defect": "Mo as an interstitial, or on a site beside an interstitial Ir atom", "not_calculated": "The learned potential put this defect's forms, and any routes that it found, over 1 eV above another's."}], "at_the_boundary": [{"defect": "Mo on a site", "searched": {"PET-MAD": {"starts": 23, "forms": 7}, "r²SCAN": {"forms": 1}}, "forms": [{"form": "A", "Mo": {"height_A": 3.46, "neighbours_A": {"Ir": [2.62, 2.62, 2.68, 2.68, 2.7, 2.7, 2.72, 2.72, 2.76, 2.76, 2.76, 2.77]}, "next_atom_beyond_those_A": 3.82, "Voronoi_volume_A3": 14.0, "from_the_nearest_Ir_site_A": 0.08, "Bader_charge_e": 1.26}, "over_the_lowest_form_eV": {"r²SCAN": 0.0}}], "lowest_form_over_the_lowest_state_of_Mo_here_eV": {"r²SCAN": 0.0, "PBEsol": 0.0, "RPBE": 0.0}}, {"defect": "Mo in place of Ir, with one Ir vacancy", "searched": {"PET-MAD": {"starts": 169, "forms": 187, "paths": 847}, "r²SCAN": {"forms": 26, "paths": 15, "further_tops_looked_at": 15}}, "forms": [{"form": "A", "Mo": {"height_A": 3.45, "neighbours_A": {"Ir": [2.61, 2.61, 2.68, 2.68, 2.71, 2.71, 2.71, 2.71, 2.77, 2.77, 2.77, 2.77]}, "next_atom_beyond_those_A": 3.84, "Voronoi_volume_A3": 14.0, "from_the_nearest_Ir_site_A": 0.09, "Bader_charge_e": 1.27}, "emptiest_Ir_site_before_it_was_emptied": {"height_A": 1.09, "neighbours_A": {"Ir": [2.72, 2.72, 2.72, 2.74, 2.74, 2.74, 2.77, 2.77, 2.78, 2.78]}, "next_atom_beyond_those_A": 3.46, "Voronoi_volume_A3": 16.6}, "nearest_atom_to_that_site_now_A": 2.69, "Mo_to_that_A": 5.4, "over_the_lowest_form_eV": {"r²SCAN": 0.0}}, {"form": "B", "Mo": {"height_A": 0.99, "neighbours_A": {"Ir": [2.67, 2.71, 2.72, 2.72, 2.75, 2.77, 2.77, 2.79, 2.8]}, "next_atom_beyond_those_A": 3.27, "Voronoi_volume_A3": 17.3, "from_the_nearest_Ir_site_A": 0.11, "Bader_charge_e": 1.18}, "emptiest_Ir_site_before_it_was_emptied": {"height_A": 1.81, "neighbours_A": {"Ir": [2.5, 2.64, 2.65, 2.65, 2.67, 2.68, 2.71, 2.71, 2.74, 2.74]}, "next_atom_beyond_those_A": 3.69, "Voronoi_volume_A3": 14.9}, "nearest_atom_to_that_site_now_A": 2.29, "Mo_to_that_A": 2.76, "over_the_lowest_form_eV": {"r²SCAN": 0.67}}, {"form": "C", "Mo": {"height_A": 1.75, "neighbours_A": {"Ir": [2.43, 2.61, 2.64, 2.65, 2.69, 2.7, 2.71, 2.71, 2.72]}, "next_atom_beyond_those_A": 3.59, "Voronoi_volume_A3": 16.3, "from_the_nearest_Ir_site_A": 0.07, "Bader_charge_e": 1.2}, "emptiest_Ir_site_before_it_was_emptied": {"height_A": 1.09, "neighbours_A": {"Ir": [2.72, 2.72, 2.72, 2.74, 2.74, 2.74, 2.77, 2.77, 2.78, 2.78]}, "next_atom_beyond_those_A": 3.46, "Voronoi_volume_A3": 16.6}, "nearest_atom_to_that_site_now_A": 2.65, "Mo_to_that_A": 2.71, "over_the_lowest_form_eV": {"r²SCAN": 0.72}}, {"form": "D", "Mo": {"height_A": 0.61, "neighbours_A": {"Ir": [2.48, 2.59, 2.59, 2.59, 2.64, 2.74, 2.77, 2.79]}, "next_atom_beyond_those_A": 3.24, "Voronoi_volume_A3": 16.9, "from_the_nearest_Ir_site_A": 0.03, "Bader_charge_e": 1.17}, "emptiest_Ir_site_before_it_was_emptied": {"height_A": 1.09, "neighbours_A": {"Ir": [2.72, 2.72, 2.72, 2.74, 2.74, 2.74, 2.77, 2.77, 2.78, 2.78]}, "next_atom_beyond_those_A": 3.46, "Voronoi_volume_A3": 16.6}, "nearest_atom_to_that_site_now_A": 2.67, "Mo_to_that_A": 2.76, "over_the_lowest_form_eV": {"r²SCAN": 0.94}}, {"form": "E", "Mo": {"height_A": 0.44, "neighbours_A": {"Ir": [2.62, 2.66, 2.67, 2.72, 2.74, 2.81, 2.92, 2.97, 3.12, 3.18, 3.24]}, "next_atom_beyond_those_A": 3.35, "Voronoi_volume_A3": 17.6, "from_the_nearest_Ir_site_A": 0.88, "Bader_charge_e": 1.19}, "emptiest_Ir_site_before_it_was_emptied": {"height_A": 0.59, "neighbours_A": {"Ir": [2.5, 2.63, 2.63, 2.64, 2.66, 2.77, 2.77, 2.78, 2.78]}, "next_atom_beyond_those_A": 3.26, "Voronoi_volume_A3": 15.4}, "nearest_atom_to_that_site_now_A": 2.11, "Mo_to_that_A": 2.2, "host_atoms_well_off_their_sites": 1, "over_the_lowest_form_eV": {"r²SCAN": 1.25}}, {"form": "F", "Mo": {"height_A": 0.59, "neighbours_A": {"Ir": [2.5, 2.59, 2.63, 2.63, 2.63, 2.66, 2.71, 2.72, 2.76]}, "next_atom_beyond_those_A": 3.18, "Voronoi_volume_A3": 14.8, "from_the_nearest_Ir_site_A": 0.06, "Bader_charge_e": 1.18}, "emptiest_Ir_site_before_it_was_emptied": {"height_A": 0.59, "neighbours_A": {"Ir": [2.5, 2.63, 2.63, 2.64, 2.66, 2.77, 2.77, 2.78, 2.78]}, "next_atom_beyond_those_A": 3.26, "Voronoi_volume_A3": 15.4}, "nearest_atom_to_that_site_now_A": 1.99, "Mo_to_that_A": 3.89, "host_atoms_well_off_their_sites": 1, "over_the_lowest_form_eV": {"r²SCAN": 1.48}}], "lowest_form_over_the_lowest_state_of_Mo_here_eV": {"r²SCAN": 1.4, "PBEsol": 1.66, "RPBE": 1.27}, "main_hops": [{"hop": 1, "between_forms": ["C", "B"], "atoms_that_move_A": [["Mo", 2.73]], "Mo_at_the_top": {"height_A": 1.3, "neighbours_A": {"Ir": [2.37, 2.51, 2.55, 2.73, 2.73, 2.74, 2.83]}, "next_atom_beyond_those_A": 3.24, "Voronoi_volume_A3": 18.1, "Bader_charge_e": 1.18}, "top_over_its_two_ends_eV": {"r²SCAN": [1.22, 1.27]}, "top_over_the_lowest_form_eV": {"r²SCAN": 1.94}}, {"hop": 2, "between_forms": ["one that isn't listed", "C"], "atoms_that_move_A": [["Ir", 2.8]], "Ir_at_the_top": {"height_A": 0.11, "neighbours_A": {"Mo": [2.38], "Ir": [2.57, 2.6, 2.67, 2.83, 2.86]}, "next_atom_beyond_those_A": 3.22, "Voronoi_volume_A3": 19.2, "Bader_charge_e": -0.18}, "top_over_the_lowest_form_eV": {"r²SCAN": 2.01}}, {"hop": 3, "between_forms": ["E", "D"], "atoms_that_move_A": [["Mo", 2.19], ["Ir", 0.91]], "Mo_at_the_top": {"height_A": 0.55, "neighbours_A": {"Ir": [2.45, 2.55, 2.56, 2.64, 2.72, 2.83]}, "next_atom_beyond_those_A": 3.19, "Voronoi_volume_A3": 18.9, "Bader_charge_e": 1.17}, "top_over_its_two_ends_eV": {"r²SCAN": [0.78, 1.08]}, "top_over_the_lowest_form_eV": {"r²SCAN": 2.03}}, {"hop": 4, "between_forms": ["F", "D"], "atoms_that_move_A": [["Ir", 1.98]], "Ir_at_the_top": {"height_A": 0.54, "neighbours_A": {"Ir": [2.48, 2.54, 2.59, 2.68, 2.7, 2.99], "Mo": [2.99]}, "next_atom_beyond_those_A": 3.33, "Voronoi_volume_A3": 19.1, "Bader_charge_e": -0.06}, "top_over_its_two_ends_eV": {"r²SCAN": [0.58, 1.12]}, "top_over_the_lowest_form_eV": {"r²SCAN": 2.06}}, {"hop": 5, "between_forms": ["one that isn't listed", "one that isn't listed"], "atoms_that_move_A": [["Ir", 1.55]], "Ir_at_the_top": {"height_A": 1.74, "neighbours_A": {"Ir": [2.45, 2.54, 2.58, 2.69, 2.77, 2.78, 2.87]}, "next_atom_beyond_those_A": 3.13, "Voronoi_volume_A3": 17.3, "Bader_charge_e": 0.06}, "top_over_the_lowest_form_eV": {"r²SCAN": 2.09}}], "lowest_route_along_[001]": {"hops_in_a_repeat": 10, "repeat_A": {"[001]": 3.85, "[1-30]": 0.0}, "highest_hop": 1, "migration_barrier_eV": {"r²SCAN": 1.94, "PBEsol": 1.95, "RPBE": 1.86}}, "lowest_route_along_[1-30]": {"hops_in_a_repeat": 24, "repeat_A": {"[001]": 0.0, "[1-30]": 6.08}, "highest_hop": 5, "migration_barrier_eV": {"r²SCAN": 2.09, "PBEsol": 2.02, "RPBE": 1.95}}}, {"defect": "Mo as an interstitial, or on a site beside an interstitial Ir atom", "searched": {"PET-MAD": {"starts": 142, "forms": 69, "paths": 2368}, "r²SCAN": {"forms": 21, "paths": 11, "further_tops_looked_at": 27}}, "forms": [{"form": "A", "Mo": {"height_A": 1.76, "neighbours_A": {"Ir": [2.56, 2.57, 2.67, 2.67, 2.68, 2.68, 2.7, 2.7, 2.7, 2.74, 2.8, 2.81]}, "next_atom_beyond_those_A": 3.8, "Voronoi_volume_A3": 13.7, "from_the_nearest_Ir_site_A": 0.06, "Bader_charge_e": 1.24}, "Ir_atom_farthest_off_a_site": {"height_A": 1.21, "neighbours_A": {"Ir": [2.48, 2.54, 2.56, 2.57, 2.63, 2.67, 2.81, 2.84, 2.91, 3.18]}, "next_atom_beyond_those_A": 3.51, "Voronoi_volume_A3": 15.3, "from_the_nearest_Ir_site_A": 1.47}, "Mo_to_that_A": 4.28, "host_atoms_well_off_their_sites": 4, "over_the_lowest_form_eV": {"r²SCAN": 0.0}}, {"form": "B", "Mo": {"height_A": 0.2, "neighbours_A": {"Ir": [2.49, 2.52, 2.56, 2.73, 2.77, 2.78, 2.8, 2.83, 2.87, 2.89]}, "next_atom_beyond_those_A": 3.2, "Voronoi_volume_A3": 15.4, "from_the_nearest_Ir_site_A": 1.12, "Bader_charge_e": 1.22}, "Ir_atom_farthest_off_a_site": {"height_A": 1.2, "neighbours_A": {"Ir": [2.47, 2.54, 2.56, 2.57, 2.65, 2.66, 2.82, 2.84, 2.89]}, "next_atom_beyond_those_A": 3.17, "Voronoi_volume_A3": 15.3, "from_the_nearest_Ir_site_A": 1.49}, "Mo_to_that_A": 4.09, "host_atoms_well_off_their_sites": 3, "over_the_lowest_form_eV": {"r²SCAN": 0.25}}, {"form": "C", "Mo": {"height_A": 1.22, "neighbours_A": {"Ir": [2.34, 2.47, 2.47, 2.54, 2.76, 2.77, 2.79, 2.79]}, "next_atom_beyond_those_A": 3.07, "Voronoi_volume_A3": 15.0, "from_the_nearest_Ir_site_A": 0.58, "Bader_charge_e": 1.21}, "Ir_atom_farthest_off_a_site": {"height_A": 0.44, "neighbours_A": {"Mo": [2.34], "Ir": [2.52, 2.52, 2.57, 2.57, 2.58, 2.66]}, "next_atom_beyond_those_A": 2.95, "Voronoi_volume_A3": 14.0, "from_the_nearest_Ir_site_A": 1.87}, "Mo_to_that_A": 2.34, "host_atoms_well_off_their_sites": 2, "over_the_lowest_form_eV": {"r²SCAN": 0.35}}, {"form": "D", "Mo": {"height_A": 1.22, "neighbours_A": {"Ir": [2.37, 2.43, 2.43, 2.5, 2.74, 2.74, 2.82, 2.88, 2.95, 2.96]}, "next_atom_beyond_those_A": 3.65, "Voronoi_volume_A3": 14.4, "from_the_nearest_Ir_site_A": 1.11, "Bader_charge_e": 1.18}, "Ir_atom_farthest_off_a_site": {"height_A": 0.21, "neighbours_A": {"Mo": [2.37], "Ir": [2.55, 2.55, 2.59, 2.6, 2.61, 2.62, 2.78, 2.79, 3.01]}, "next_atom_beyond_those_A": 3.54, "Voronoi_volume_A3": 14.1, "from_the_nearest_Ir_site_A": 1.52}, "Mo_to_that_A": 2.37, "host_atoms_well_off_their_sites": 1, "over_the_lowest_form_eV": {"r²SCAN": 0.49}}, {"form": "E", "Mo": {"height_A": 1.26, "neighbours_A": {"Ir": [2.5, 2.51, 2.53, 2.57, 2.64, 2.66, 2.81, 2.81, 2.89, 3.16]}, "next_atom_beyond_those_A": 3.55, "Voronoi_volume_A3": 15.1, "from_the_nearest_Ir_site_A": 1.49, "Bader_charge_e": 1.2}, "host_atoms_well_off_their_sites": 3, "over_the_lowest_form_eV": {"r²SCAN": 0.54}}, {"form": "F", "Mo": {"height_A": 1.11, "neighbours_A": {"Ir": [2.6, 2.67, 2.7, 2.7, 2.7, 2.71, 2.72, 2.75, 2.77, 2.77]}, "next_atom_beyond_those_A": 3.51, "Voronoi_volume_A3": 15.9, "from_the_nearest_Ir_site_A": 0.06, "Bader_charge_e": 1.2}, "Ir_atom_farthest_off_a_site": {"height_A": 0.27, "neighbours_A": {"Ir": [2.41, 2.54, 2.54, 2.57, 2.57, 2.64, 2.67, 2.85, 2.87, 2.9]}, "next_atom_beyond_those_A": 3.43, "Voronoi_volume_A3": 14.2, "from_the_nearest_Ir_site_A": 1.68}, "Mo_to_that_A": 4.22, "host_atoms_well_off_their_sites": 3, "over_the_lowest_form_eV": {"r²SCAN": 0.59}}, {"form": "G", "Mo": {"height_A": 1.07, "neighbours_A": {"Ir": [2.67, 2.69, 2.7, 2.73, 2.74, 2.74, 2.74, 2.75, 2.79, 2.82, 2.88]}, "next_atom_beyond_those_A": 3.56, "Voronoi_volume_A3": 15.6, "from_the_nearest_Ir_site_A": 0.04, "Bader_charge_e": 1.18}, "Ir_atom_farthest_off_a_site": {"height_A": 1.22, "neighbours_A": {"Ir": [2.48, 2.53, 2.55, 2.57, 2.62, 2.67, 2.82, 2.85, 2.89, 3.18]}, "next_atom_beyond_those_A": 3.55, "Voronoi_volume_A3": 15.3, "from_the_nearest_Ir_site_A": 1.49}, "Mo_to_that_A": 4.3, "host_atoms_well_off_their_sites": 4, "over_the_lowest_form_eV": {"r²SCAN": 0.59}}, {"form": "H", "Mo": {"height_A": 1.84, "neighbours_A": {"Ir": [2.51, 2.6, 2.62, 2.63, 2.65, 2.66, 2.66, 2.7, 2.72, 2.78]}, "next_atom_beyond_those_A": 3.52, "Voronoi_volume_A3": 14.7, "from_the_nearest_Ir_site_A": 0.13, "Bader_charge_e": 1.2}, "Ir_atom_farthest_off_a_site": {"height_A": 0.24, "neighbours_A": {"Ir": [2.4, 2.53, 2.54, 2.56, 2.63, 2.67, 2.81, 2.86, 2.93], "Mo": [2.6]}, "next_atom_beyond_those_A": 3.43, "Voronoi_volume_A3": 14.2, "from_the_nearest_Ir_site_A": 1.65}, "Mo_to_that_A": 2.6, "host_atoms_well_off_their_sites": 3, "over_the_lowest_form_eV": {"r²SCAN": 0.64}}], "lowest_form_over_the_lowest_state_of_Mo_here_eV": {"r²SCAN": 1.75, "PBEsol": 1.8, "RPBE": 1.59}, "main_hops": [{"hop": 1, "between_forms": ["H", "E"], "atoms_that_move_A": [["Mo", 1.43], ["Ir", 1.33], ["Ir", 1.3], ["Ir", 0.99]], "Mo_at_the_top": {"height_A": 1.61, "neighbours_A": {"Ir": [2.48, 2.49, 2.49, 2.55, 2.56, 2.63, 2.8, 3.06]}, "next_atom_beyond_those_A": 3.12, "Voronoi_volume_A3": 15.2, "Bader_charge_e": 1.21}, "top_over_its_two_ends_eV": {"r²SCAN": [0.15, 0.24]}, "top_over_the_lowest_form_eV": {"r²SCAN": 0.78}}, {"hop": 2, "between_forms": ["B", "F"], "atoms_that_move_A": [["Ir", 1.31], ["Ir", 1.28], ["Mo", 1.17], ["Ir", 0.84]], "Mo_at_the_top": {"height_A": 1.09, "neighbours_A": {"Ir": [2.59, 2.65, 2.68, 2.71, 2.71, 2.72, 2.72, 2.75, 2.76, 2.77]}, "next_atom_beyond_those_A": 3.49, "Voronoi_volume_A3": 15.8, "Bader_charge_e": 1.2}, "top_over_its_two_ends_eV": {"r²SCAN": [0.58, 0.24]}, "top_over_the_lowest_form_eV": {"r²SCAN": 0.84}}, {"hop": 3, "between_forms": ["one that isn't listed", "G"], "atoms_that_move_A": [["Ir", 1.33], ["Ir", 1.2]], "Ir_at_the_top": {"height_A": 0.45, "neighbours_A": {"Ir": [2.58, 2.61, 2.66, 2.7, 2.73, 2.8, 2.94, 3.07, 3.09, 3.1, 3.13, 3.13, 3.13]}, "next_atom_beyond_those_A": 3.59, "Voronoi_volume_A3": 16.4, "Bader_charge_e": 0.04}, "top_over_the_lowest_form_eV": {"r²SCAN": 0.94}}, {"hop": 4, "between_forms": ["D", "E"], "atoms_that_move_A": [["Ir", 1.32], ["Ir", 1.19]], "Ir_at_the_top": {"height_A": 0.45, "neighbours_A": {"Ir": [2.59, 2.61, 2.66, 2.7, 2.73, 2.78, 2.98, 3.07, 3.09, 3.12, 3.12, 3.13, 3.13]}, "next_atom_beyond_those_A": 3.58, "Voronoi_volume_A3": 16.4, "Bader_charge_e": 0.04}, "top_over_its_two_ends_eV": {"r²SCAN": [0.47, 0.42]}, "top_over_the_lowest_form_eV": {"r²SCAN": 0.96}}, {"hop": 5, "between_forms": ["G", "C"], "atoms_that_move_A": [["Ir", 1.39], ["Ir", 1.36], ["Ir", 1.14]], "Ir_at_the_top": {"height_A": 1.63, "neighbours_A": {"Ir": [2.48, 2.49, 2.49, 2.55, 2.62, 2.66, 2.74, 3.0]}, "next_atom_beyond_those_A": 3.14, "Voronoi_volume_A3": 15.3, "Bader_charge_e": 0.0}, "top_over_its_two_ends_eV": {"r²SCAN": [0.41, 0.66]}, "top_over_the_lowest_form_eV": {"r²SCAN": 1.01}}], "lowest_route_along_[001]": {"hops_in_a_repeat": 6, "repeat_A": {"[001]": 3.84, "[1-30]": 0.0}, "highest_hop": 4, "migration_barrier_eV": {"r²SCAN": 0.96, "PBEsol": 0.94, "RPBE": 0.89}}, "lowest_route_along_[1-30]": {"hops_in_a_repeat": 14, "repeat_A": {"[001]": 0.0, "[1-30]": 6.08}, "highest_hop": 5, "migration_barrier_eV": {"r²SCAN": 1.01, "PBEsol": 0.95, "RPBE": 0.89}}}], "result": {"in the perfect crystal": {"carried_in_r²SCAN_by": "Mo in place of Ir, with one Ir vacancy", "activation_energy_eV": {"r²SCAN": 4.63, "PBEsol": 4.96, "RPBE": 4.37}}, "along [001]": {"carried_in_r²SCAN_by": "Mo as an interstitial, or on a site beside an interstitial Ir atom", "activation_energy_eV": {"r²SCAN": 2.71, "PBEsol": 2.74, "RPBE": 2.48}}, "along [1-30]": {"carried_in_r²SCAN_by": "Mo as an interstitial, or on a site beside an interstitial Ir atom", "activation_energy_eV": {"r²SCAN": 2.76, "PBEsol": 2.75, "RPBE": 2.48}}, "segregation_energy_eV_negative_if_bound": {"r²SCAN": -0.28, "PBEsol": -0.27, "RPBE": -0.25}, "easiest_top_over_the_lowest_state_in_the_perfect_crystal_eV": {"r²SCAN": 2.43, "PBEsol": 2.47, "RPBE": 2.22}, "easiest_direction_less_the_perfect_crystal_eV": {"r²SCAN": -1.92, "PBEsol": -2.23, "RPBE": -1.9}, "agreement": "The methods agree on the sign. In r²SCAN, PBEsol and RPBE the activation energy is lower along the boundary. They span 0.33 eV, or 15% of the largest.", "with_the_segregation_energy_counted": {"about": "That difference plus the segregation energy is the change in the activation energy of the flux of Mo, while it's dilute and in equilibrium with the perfect crystal. A strongly bound one soon fills its sites, and then gains less.", "easiest_direction_less_the_perfect_crystal_eV": {"r²SCAN": -2.2, "PBEsol": -2.5, "RPBE": -2.15}, "agreement": "The methods agree on the sign. In r²SCAN, PBEsol and RPBE that flux has a lower activation energy along the boundary. They span 0.35 eV, or 14% of the largest."}, "log10_rates": {"about": "The common logarithm of (kT/h) exp(−E/kT), per second, with that activation energy as E. The prefactor is assumed, and entropies and correlation are left out, so it may be off by a few powers of ten.", "at_100_C": {"easiest direction": {"r²SCAN": -23.7, "PBEsol": -24.1, "RPBE": -20.6, "spread": 3.5}, "perfect crystal": {"r²SCAN": -49.6, "PBEsol": -54.1, "RPBE": -46.1, "spread": 8.0}}, "at_400_C": {"easiest direction": {"r²SCAN": -7.1, "PBEsol": -7.4, "RPBE": -5.4, "spread": 2.0}, "perfect crystal": {"r²SCAN": -21.5, "PBEsol": -24.0, "RPBE": -19.6, "spread": 4.4}}}}, "structures": {"of": "Mo as an interstitial, or on a site beside an interstitial Ir atom, at the boundary, relaxed in r²SCAN", "cell_A": [[7.69, 6.0794, 0.0], [-7.69, 6.0794, 0.0], [0.0, 0.0, 27.5599]], "boundary_at_z_A": 13.78, "symbols": "Ir Ir Ir Ir Ir Ir Ir Ir Ir Ir Ir Ir Ir Ir Ir Ir Ir Ir Ir Ir Ir Ir Ir Ir Ir Ir Ir Ir Ir Ir Ir Ir Ir Ir Ir Ir Ir Ir Ir Ir Ir Ir Ir Ir Ir Ir Ir Ir Ir Ir Ir Ir Ir Ir Ir Ir Ir Ir Ir Ir Ir Ir Ir Ir Ir Ir Ir Ir Ir Ir Ir Ir Ir Ir Ir Ir Ir Ir Ir Ir Ir Ir Ir Ir Ir Ir Ir Ir Ir Ir Ir Ir Ir Ir Ir Ir Ir Ir Ir Ir Ir Ir Ir Ir Ir Ir Ir Ir Ir Ir Ir Ir Ir Ir Ir Ir Ir Ir Ir Ir Ir Ir Ir Ir Ir Ir Ir Ir Ir Ir Ir Ir Ir Ir Ir Ir Ir Ir Ir Ir Ir Ir Ir Ir Ir Ir Ir Ir Ir Ir Ir Ir Ir Ir Ir Ir Ir Ir Ir Ir Ir Ir Ir Ir Ir Ir Ir Ir Ir Ir Ir Ir Ir Ir Ir Ir Mo", "lowest_form_A": [[-0.96, 8.61, 0.59], [-2.88, 6.67, 1.09], [-0.96, 10.94, 1.81], [-0.96, 7.9, 25.75], [-2.88, 9.71, 26.47], [-0.96, 11.64, 26.97], [2.88, 2.53, 0.59], [0.96, 0.59, 1.09], [2.88, 4.87, 1.81], [2.88, 1.83, 25.75], [0.96, 3.63, 26.47], [2.88, 5.57, 26.97], [2.88, 8.61, 0.59], [0.96, 6.67, 1.09], [2.88, 10.94, 1.81], [2.88, 7.9, 25.75], [0.96, 9.71, 26.47], [2.88, 11.64, 26.97], [6.73, 8.61, 0.59], [4.81, 6.67, 1.09], [6.73, 10.94, 1.81], [6.73, 7.9, 25.75], [4.81, 9.71, 26.47], [6.73, 11.64, 26.97], [-2.88, 9.1, 2.3], [-0.96, 7.3, 2.9], [-2.88, 11.53, 3.53], [-0.96, 9.71, 4.16], [-2.89, 7.9, 4.74], [-0.96, 12.15, 5.34], [-2.88, 10.33, 5.95], [-0.97, 8.49, 6.56], [-2.9, 6.69, 7.16], [-0.95, 10.93, 7.78], [-2.88, 9.1, 8.37], [-0.98, 7.28, 8.97], [-2.87, 11.53, 9.54], [-0.96, 9.7, 10.19], [-2.91, 7.85, 10.83], [-0.98, 6.12, 11.32], [-2.84, 10.26, 11.91], [-0.96, 5.47, 14.87], [-2.77, 6.45, 13.18], [-2.82, 9.67, 14.37], [-0.93, 11.56, 14.92], [-2.87, 7.3, 15.57], [-0.95, 9.12, 16.13], [-2.86, 10.95, 16.74], [-0.96, 6.69, 17.35], [-2.86, 8.51, 18.0], [-0.96, 10.33, 18.56], [-2.86, 6.08, 19.19], [-0.96, 7.9, 19.79], [-2.89, 9.74, 20.4], [-0.96, 11.53, 20.97], [-2.89, 7.3, 21.6], [-0.96, 9.11, 22.22], [-2.89, 10.94, 22.82], [-0.96, 6.68, 23.4], [-2.88, 8.49, 24.03], [-0.96, 10.34, 24.65], [-2.88, 12.14, 25.25], [0.96, 3.02, 2.31], [2.88, 1.22, 2.9], [0.96, 5.44, 3.53], [2.88, 3.63, 4.18], [0.96, 1.82, 4.74], [2.89, 6.07, 5.34], [0.96, 4.25, 5.96], [2.87, 2.4, 6.58], [0.96, 0.6, 7.17], [2.88, 4.85, 7.75], [0.96, 3.04, 8.42], [2.86, 1.21, 9.04], [0.96, 5.45, 9.53], [2.91, 3.64, 10.12], [0.96, 1.91, 10.99], [2.9, -0.02, 11.43], [2.28, 3.97, 12.57], [2.91, 1.83, 13.83], [0.96, 0.27, 13.15], [0.96, 3.59, 14.63], [2.88, 5.47, 14.87], [-0.99, -0.02, 11.43], [2.94, 3.06, 16.18], [0.96, 4.88, 16.81], [2.88, 0.62, 17.35], [0.96, 2.43, 17.98], [2.89, 4.25, 18.58], [0.96, 0.0, 19.15], [2.88, 1.82, 19.77], [0.96, 3.67, 20.42], [2.88, 5.47, 21.0], [0.96, 1.21, 21.6], [2.88, 3.04, 22.22], [0.96, 4.87, 22.82], [2.88, 0.6, 23.38], [0.96, 2.41, 24.02], [2.89, 4.26, 24.66], [0.96, 6.06, 25.25], [0.96, 9.1, 2.3], [2.88, 7.3, 2.9], [0.96, 11.53, 3.52], [2.88, 9.71, 4.16], [0.96, 7.9, 4.74], [2.88, 12.15, 5.34], [0.96, 10.33, 5.95], [2.89, 8.49, 6.56], [0.96, 6.7, 7.16], [2.87, 10.93, 7.78], [0.96, 9.12, 8.38], [2.89, 7.28, 8.97], [0.96, 11.58, 9.61], [2.88, 9.7, 10.19], [0.96, 7.82, 10.8], [2.89, 6.12, 11.32], [0.96, 10.22, 11.91], [2.88, 8.47, 12.65], [0.96, 6.42, 13.12], [0.96, 9.64, 14.36], [2.85, 11.56, 14.92], [0.96, 7.28, 15.55], [2.87, 9.12, 16.13], [0.96, 10.93, 16.73], [2.88, 6.69, 17.35], [0.96, 8.49, 17.98], [2.87, 10.33, 18.56], [0.96, 6.08, 19.2], [2.88, 7.9, 19.79], [0.96, 9.74, 20.4], [2.88, 11.53, 20.97], [0.96, 7.31, 21.62], [2.88, 9.11, 22.22], [0.96, 10.94, 22.81], [2.88, 6.68, 23.4], [0.96, 8.5, 24.04], [2.88, 10.34, 24.65], [0.96, 12.14, 25.25], [4.81, 9.1, 2.3], [6.73, 7.3, 2.9], [4.8, 11.53, 3.53], [6.72, 9.71, 4.18], [4.81, 7.9, 4.74], [6.72, 12.15, 5.34], [4.8, 10.33, 5.95], [6.74, 8.48, 6.58], [4.82, 6.69, 7.16], [6.72, 10.93, 7.75], [4.79, 9.1, 8.37], [6.75, 7.29, 9.04], [4.79, 11.53, 9.54], [6.7, 9.72, 10.12], [4.82, 7.85, 10.84], [6.72, 2.39, 12.65], [4.75, 10.26, 11.92], [6.69, 7.91, 13.83], [4.69, 6.45, 13.18], [4.73, 9.67, 14.37], [7.34, 10.05, 12.56], [4.78, 7.3, 15.57], [6.66, 9.14, 16.18], [4.78, 10.95, 16.74], [6.73, 6.7, 17.35], [4.78, 8.51, 18.0], [6.72, 10.33, 18.58], [4.78, 6.08, 19.19], [6.73, 7.9, 19.77], [4.81, 9.74, 20.4], [6.72, 11.54, 21.0], [4.81, 7.3, 21.61], [6.73, 9.11, 22.22], [4.81, 10.94, 22.82], [6.73, 6.68, 23.38], [4.81, 8.49, 24.03], [6.73, 10.34, 24.66], [4.8, 12.14, 25.25], [0.96, 1.19, 15.54]], "top_of_the_easiest_route_A": [[-0.96, 8.61, 0.59], [-2.88, 6.67, 1.09], [-0.96, 10.94, 1.81], [-0.96, 7.9, 25.75], [-2.88, 9.71, 26.47], [-0.96, 11.64, 26.97], [2.88, 2.53, 0.59], [0.96, 0.59, 1.09], [2.88, 4.87, 1.81], [2.88, 1.83, 25.75], [0.96, 3.63, 26.47], [2.88, 5.57, 26.97], [2.88, 8.61, 0.59], [0.96, 6.67, 1.09], [2.88, 10.94, 1.81], [2.88, 7.9, 25.75], [0.96, 9.71, 26.47], [2.88, 11.64, 26.97], [6.73, 8.61, 0.59], [4.81, 6.67, 1.09], [6.73, 10.94, 1.81], [6.73, 7.9, 25.75], [4.81, 9.71, 26.47], [6.73, 11.64, 26.97], [-2.88, 9.1, 2.31], [-0.96, 7.3, 2.9], [-2.88, 11.53, 3.53], [-0.96, 9.71, 4.17], [-2.88, 7.9, 4.74], [-0.95, 12.15, 5.34], [-2.87, 10.33, 5.96], [-0.96, 8.5, 6.58], [-2.89, 6.7, 7.16], [-0.94, 10.94, 7.78], [-2.86, 9.12, 8.38], [-0.97, 7.29, 8.98], [-2.86, 11.55, 9.54], [-0.93, 9.71, 10.16], [-2.92, 7.88, 10.85], [-0.99, 6.15, 11.35], [-2.7, 10.31, 11.91], [-0.96, 8.5, 12.65], [-2.76, 6.46, 13.2], [-2.83, 9.68, 14.37], [-0.98, 11.56, 14.93], [-2.86, 7.3, 15.59], [-0.96, 9.13, 16.14], [-2.9, 10.94, 16.73], [-0.96, 6.7, 17.34], [-2.88, 8.51, 18.0], [-0.97, 10.33, 18.56], [-2.89, 6.08, 19.16], [-0.97, 7.89, 19.78], [-2.89, 9.74, 20.41], [-0.97, 11.53, 20.97], [-2.89, 7.29, 21.6], [-0.97, 9.11, 22.22], [-2.89, 10.94, 22.82], [-0.97, 6.68, 23.39], [-2.89, 8.49, 24.03], [-0.96, 10.34, 24.66], [-2.88, 12.14, 25.25], [0.96, 3.02, 2.31], [2.89, 1.22, 2.91], [0.96, 5.45, 3.53], [2.89, 3.64, 4.18], [0.97, 1.82, 4.74], [2.89, 6.08, 5.34], [0.97, 4.25, 5.96], [2.88, 2.41, 6.59], [0.96, 0.61, 7.16], [2.89, 4.87, 7.75], [0.98, 3.04, 8.42], [2.88, 1.21, 9.04], [0.96, 5.43, 9.59], [2.91, 3.65, 10.12], [1.04, 1.88, 10.97], [2.91, -0.04, 11.46], [0.17, 4.12, 12.25], [2.89, 1.76, 13.88], [0.92, 0.26, 13.21], [0.92, 3.58, 14.57], [2.85, 5.46, 14.84], [0.93, 1.18, 15.61], [2.91, 3.07, 16.18], [0.95, 4.87, 16.78], [2.87, 0.62, 17.36], [0.94, 2.44, 17.99], [2.88, 4.25, 18.59], [0.95, 0.0, 19.15], [2.88, 1.81, 19.78], [0.95, 3.66, 20.41], [2.88, 5.46, 21.0], [0.95, 1.21, 21.6], [2.88, 3.03, 22.22], [0.96, 4.86, 22.82], [2.88, 0.6, 23.38], [0.96, 2.41, 24.03], [2.88, 4.26, 24.66], [0.96, 6.06, 25.26], [0.96, 9.09, 2.31], [2.89, 7.3, 2.9], [0.96, 11.53, 3.53], [2.88, 9.72, 4.17], [0.96, 7.9, 4.75], [2.88, 12.15, 5.34], [0.97, 10.33, 5.95], [2.89, 8.49, 6.55], [0.96, 6.7, 7.18], [2.88, 10.93, 7.78], [0.99, 9.12, 8.38], [2.91, 7.29, 8.97], [0.97, 11.58, 9.61], [2.9, 9.71, 10.21], [0.98, 7.84, 10.81], [2.9, 6.15, 11.36], [0.97, 10.24, 11.91], [2.89, 8.49, 12.66], [0.95, 6.51, 13.14], [0.95, 9.62, 14.36], [2.85, 11.47, 14.93], [0.96, 7.28, 15.57], [2.85, 9.1, 16.14], [0.94, 10.92, 16.73], [2.87, 6.69, 17.36], [0.95, 8.5, 17.98], [2.87, 10.32, 18.56], [0.96, 6.08, 19.2], [2.87, 7.9, 19.79], [0.95, 9.74, 20.4], [2.87, 11.53, 20.97], [0.95, 7.3, 21.62], [2.88, 9.11, 22.21], [0.96, 10.94, 22.81], [2.88, 6.68, 23.39], [0.96, 8.49, 24.04], [2.88, 10.34, 24.65], [0.96, 12.14, 25.25], [4.81, 9.1, 2.3], [6.73, 7.3, 2.9], [4.81, 11.53, 3.53], [6.73, 9.72, 4.17], [4.81, 7.9, 4.73], [6.73, 12.15, 5.35], [4.8, 10.33, 5.95], [6.74, 8.49, 6.58], [4.83, 6.7, 7.15], [6.73, 10.93, 7.76], [4.78, 9.1, 8.37], [6.75, 7.29, 9.01], [4.79, 11.54, 9.56], [6.68, 9.72, 10.1], [4.86, 7.87, 10.88], [6.76, 6.13, 11.43], [4.83, 10.27, 11.96], [6.68, 8.16, 13.33], [4.72, 6.46, 13.19], [4.72, 9.67, 14.4], [6.73, 11.55, 14.89], [4.76, 7.29, 15.58], [6.64, 9.12, 16.15], [4.79, 10.94, 16.74], [6.7, 6.7, 17.34], [4.78, 8.51, 17.99], [6.71, 10.33, 18.57], [4.78, 6.07, 19.18], [6.72, 7.89, 19.78], [4.8, 9.74, 20.4], [6.72, 11.54, 20.99], [4.8, 7.3, 21.6], [6.72, 9.11, 22.22], [4.8, 10.94, 22.82], [6.72, 6.67, 23.38], [4.8, 8.49, 24.03], [6.73, 10.34, 24.66], [4.8, 12.14, 25.25], [2.61, 3.82, 12.62]]}, "run_times": ["search for forms and paths on the learned potential PET-MAD, 25 runs (107 to 177 atoms): 2 to 2,472 s each on 8 vCPUs (AMD EPYC, Intel Xeon).", "search for forms and paths on the learned potential PET-MAD, 2 runs (175 to 177 atoms): 6,511 to 7,110 s each on 16 vCPUs (AMD EPYC, Intel Xeon).", "force constants on the learned potential PET-MAD, from which DFT's optimiser starts, 28 runs (175 to 177 atoms): 51 to 277 s each on 8 vCPUs (AMD EPYC, Intel Xeon).", "r²SCAN relaxations of forms, paths and saddles in the DFT code, 33 runs (175 to 177 atoms): 16 to 318 s each on one H100.", "r²SCAN single point, with a search for lower electronic states, in the DFT code, 30 runs (107 to 177 atoms): 45 to 85 s each on one H100.", "PBEsol stresses of the perfect crystal, for its lattice, in the DFT code (1 atoms): 5 s on 16 vCPUs (AMD EPYC).", "PBEsol single point, with a search for lower electronic states, in the DFT code, 8 runs (175 to 177 atoms): 27 to 38 s each on one H100.", "RPBE stresses of the perfect crystal, for its lattice, in the DFT code (1 atoms): 5 s on 16 vCPUs (AMD EPYC).", "RPBE single point, with a search for lower electronic states, in the DFT code, 8 runs (175 to 177 atoms): 28 to 31 s each on one H100.", "r²SCAN single point, with a search for lower electronic states, in the DFT code, 2 runs (108 to 176 atoms): 49 to 62 s each on one H200.", "PBEsol single point, with a search for lower electronic states, in the DFT code (176 atoms): 26 s on one H200.", "RPBE single point, with a search for lower electronic states, in the DFT code (176 atoms): 26 s on one H200.", "r²SCAN relaxations of forms, paths and saddles in the DFT code, 7 runs (107 to 108 atoms): 246 to 1,227 s each on 8 vCPUs (AMD EPYC, AMD EPYC 9755, Intel Xeon, Intel Xeon Platinum 8488C).", "PBEsol single point, with a search for lower electronic states, in the DFT code, 5 runs (107 to 108 atoms): 201 to 459 s each on 8 vCPUs (AMD EPYC, AMD EPYC 9755).", "RPBE single point, with a search for lower electronic states, in the DFT code, 5 runs (107 to 108 atoms): 217 to 468 s each on 8 vCPUs (AMD EPYC, AMD EPYC 9755, Intel Xeon)."]}